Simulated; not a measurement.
{"formula": "SrB12H12", "space_group": "P31c", "property": "infrared spectrum", "method": {"name": "r²SCAN, from the harmonic vibrations at Γ and the Born charges", "program": "dft", "known_error": "In our tests of r²SCAN on 200 measured infrared and Raman lines of 41 crystals, half of the frequencies were within 1.6% and nine in ten within 7%, soft ones worst, but no intensity was compared with a measurement."}, "notes": ["By symmetry, the optical modes are 24A1 + 49E, seen in both Raman and infrared spectra; and 25A2, seen in neither.", "Only a few kinds of bond are examined in naming a mode's motion, so it may also stretch others.", "The lines are at their harmonic, transverse frequencies. Stability away from Γ wasn't calculated. Intensities are areas, averaged over directions and for a mole of the formula as it's written. A relative one has the largest as 100, and is null where symmetry forbids the line. Brackets give the direction of the field that is absorbed. Only the main shares of the kinetic energy are given.", "Harmonic stretches of bonds to H lie several per cent above the real ones.", "The remaining notes are on the crystal's structure and ground state.", "The gap in r²SCAN is typically 20 to 30% too narrow, by our tests."], "structure": {"cell": {"a": 7.039, "c": 11.436}, "sites": [["Sr", "2b", "1/3", "2/3", -0.0002], ["B", "6c", 0.0724, 0.4723, 0.3441], ["B", "6c", 0.137, 0.7327, 0.4003], ["B", "6c", 0.1721, 0.5451, 0.4888], ["B", "6c", 0.2128, 0.7084, 0.2552], ["H", "6c", 0.0005, 0.7801, 0.9217], ["H", "6c", 0.0614, 0.4585, 0.573], ["H", "6c", 0.1119, 0.4466, 0.8207], ["H", "6c", 0.1266, 0.7392, 0.1727]], "relaxed_in": "r²SCAN", "starting_structure": "a calculated one from the Materials Project"}, "values": {"infrared_active_lines": 73, "strongest_line_cm-1": 2558, "its_intensity_km_per_mol": 1287, "total_intensity_km_per_mol": 4389, "highest_polar_longitudinal_frequency_cm-1": 2610, "lines": [{"frequency_cm-1": 54, "symmetry": "E (⊥ c)", "relative_intensity": 0, "raman_active": true, "kinetic_energy": "Sr 52%, B 43%"}, {"frequency_cm-1": 109, "symmetry": "E (⊥ c)", "relative_intensity": 4, "raman_active": true, "kinetic_energy": "B 55%, Sr 39%"}, {"frequency_cm-1": 113, "symmetry": "E (⊥ c)", "relative_intensity": 13, "raman_active": true, "kinetic_energy": "Sr 59%, B 37%"}, {"frequency_cm-1": 117, "symmetry": "A2", "relative_intensity": null, "raman_active": false, "kinetic_energy": "B 70%, Sr 21%", "motion": "shifts B₁₂H₁₂ groups"}, {"frequency_cm-1": 123, "symmetry": "A1 (∥ c)", "relative_intensity": 5, "raman_active": true, "kinetic_energy": "B 54%, Sr 36%"}, {"frequency_cm-1": 125, "symmetry": "A2", "relative_intensity": null, "raman_active": false, "kinetic_energy": "Sr 75%, B 23%"}, {"frequency_cm-1": 150, "symmetry": "E (⊥ c)", "relative_intensity": 0, "raman_active": true, "kinetic_energy": "B 73%, H 17%", "motion": "turns B₁₂H₁₂ groups"}, {"frequency_cm-1": 153, "symmetry": "A1 (∥ c)", "relative_intensity": 4, "raman_active": true, "kinetic_energy": "B 62%, Sr 26%", "motion": "turns B₁₂H₁₂ groups"}, {"frequency_cm-1": 170, "symmetry": "E (⊥ c)", "relative_intensity": 0, "raman_active": true, "kinetic_energy": "B 82%, H 18%", "motion": "turns B₁₂H₁₂ groups"}, {"frequency_cm-1": 179, "symmetry": "A2", "relative_intensity": null, "raman_active": false, "kinetic_energy": "B 80%, H 16%", "motion": "turns B₁₂H₁₂ groups"}, {"frequency_cm-1": 548, "symmetry": "A2", "relative_intensity": null, "raman_active": false, "kinetic_energy": "B 84%, H 16%", "motion": "stretches B–B antisymmetrically"}, {"frequency_cm-1": 548, "symmetry": "E (⊥ c)", "relative_intensity": 0, "raman_active": true, "kinetic_energy": "B 85%", "motion": "stretches B–B antisymmetrically"}, {"frequency_cm-1": 550, "symmetry": "E (⊥ c)", "relative_intensity": 0, "raman_active": true, "kinetic_energy": "B 85%", "motion": "stretches B–B antisymmetrically"}, {"frequency_cm-1": 557, "symmetry": "E (⊥ c)", "relative_intensity": 0, "raman_active": true, "kinetic_energy": "B 87%", "motion": "stretches B–B antisymmetrically"}, {"frequency_cm-1": 558, "symmetry": "E (⊥ c)", "relative_intensity": 0, "raman_active": true, "kinetic_energy": "B 87%", "motion": "stretches B–B antisymmetrically"}, {"frequency_cm-1": 561, "symmetry": "A1 (∥ c)", "relative_intensity": 0, "raman_active": true, "kinetic_energy": "B 87%", "motion": "stretches B–B antisymmetrically"}, {"frequency_cm-1": 594, "symmetry": "E (⊥ c)", "relative_intensity": 0, "raman_active": true, "kinetic_energy": "B 90%", "motion": "stretches B–B antisymmetrically"}, {"frequency_cm-1": 596, "symmetry": "E (⊥ c)", "relative_intensity": 0, "raman_active": true, "kinetic_energy": "B 90%", "motion": "stretches B–B antisymmetrically"}, {"frequency_cm-1": 599, "symmetry": "E (⊥ c)", "relative_intensity": 0, "raman_active": true, "kinetic_energy": "B 89%", "motion": "stretches B–B antisymmetrically"}, {"frequency_cm-1": 601, "symmetry": "A2", "relative_intensity": null, "raman_active": false, "kinetic_energy": "B 90%", "motion": "stretches B–B antisymmetrically"}, {"frequency_cm-1": 603, "symmetry": "E (⊥ c)", "relative_intensity": 0, "raman_active": true, "kinetic_energy": "B 90%", "motion": "stretches B–B antisymmetrically"}, {"frequency_cm-1": 603, "symmetry": "A1 (∥ c)", "relative_intensity": 0, "raman_active": true, "kinetic_energy": "B 89%", "motion": "stretches B–B antisymmetrically"}, {"frequency_cm-1": 687, "symmetry": "A1 (∥ c)", "relative_intensity": 0, "raman_active": true, "kinetic_energy": "B 66%, H 34%", "motion": "stretches B–B antisymmetrically"}, {"frequency_cm-1": 689, "symmetry": "A2", "relative_intensity": null, "raman_active": false, "kinetic_energy": "B 69%, H 31%", "motion": "stretches B–B antisymmetrically"}, {"frequency_cm-1": 690, "symmetry": "E (⊥ c)", "relative_intensity": 0, "raman_active": true, "kinetic_energy": "B 71%, H 29%", "motion": "stretches B–B antisymmetrically"}, {"frequency_cm-1": 694, "symmetry": "E (⊥ c)", "relative_intensity": 0, "raman_active": true, "kinetic_energy": "B 74%, H 26%", "motion": "stretches B–B antisymmetrically"}, {"frequency_cm-1": 694, "symmetry": "A1 (∥ c)", "relative_intensity": 0, "raman_active": true, "kinetic_energy": "B 69%, H 31%", "motion": "stretches B–B antisymmetrically"}, {"frequency_cm-1": 706, "symmetry": "A2", "relative_intensity": null, "raman_active": false, "kinetic_energy": "B 70%, H 30%", "motion": "stretches B–B antisymmetrically"}, {"frequency_cm-1": 728, "symmetry": "E (⊥ c)", "relative_intensity": 3, "raman_active": true, "kinetic_energy": "B 55%, H 45%", "motion": "stretches B–B"}, {"frequency_cm-1": 735, "symmetry": "E (⊥ c)", "relative_intensity": 0, "raman_active": true, "kinetic_energy": "B 55%, H 45%", "motion": "stretches B–B"}, {"frequency_cm-1": 745, "symmetry": "A1 (∥ c)", "relative_intensity": 1, "raman_active": true, "kinetic_energy": "B 60%, H 40%", "motion": "stretches B–B"}, {"frequency_cm-1": 748, "symmetry": "A2", "relative_intensity": null, "raman_active": false, "kinetic_energy": "B 58%, H 42%", "motion": "stretches B–B"}, {"frequency_cm-1": 762, "symmetry": "E (⊥ c)", "relative_intensity": 0, "raman_active": true, "kinetic_energy": "B 61%, H 39%", "motion": "stretches B–B antisymmetrically"}, {"frequency_cm-1": 763, "symmetry": "A2", "relative_intensity": null, "raman_active": false, "kinetic_energy": "B 58%, H 42%", "motion": "stretches B–B"}, {"frequency_cm-1": 764, "symmetry": "E (⊥ c)", "relative_intensity": 0, "raman_active": true, "kinetic_energy": "B 69%, H 31%", "motion": "stretches B–B antisymmetrically"}, {"frequency_cm-1": 765, "symmetry": "A2", "relative_intensity": null, "raman_active": false, "kinetic_energy": "B 81%, H 19%", "motion": "stretches B–B"}, {"frequency_cm-1": 766, "symmetry": "A1 (∥ c)", "relative_intensity": 0, "raman_active": true, "kinetic_energy": "B 52%, H 48%"}, {"frequency_cm-1": 767, "symmetry": "A1 (∥ c)", "relative_intensity": 0, "raman_active": true, "kinetic_energy": "B 84%, H 16%", "motion": "stretches B–B"}, {"frequency_cm-1": 774, "symmetry": "A2", "relative_intensity": null, "raman_active": false, "kinetic_energy": "B 83%, H 17%", "motion": "stretches B–B"}, {"frequency_cm-1": 775, "symmetry": "A1 (∥ c)", "relative_intensity": 0, "raman_active": true, "kinetic_energy": "B 83%, H 17%", "motion": "stretches B–B"}, {"frequency_cm-1": 781, "symmetry": "E (⊥ c)", "relative_intensity": 0, "raman_active": true, "kinetic_energy": "B 64%, H 36%", "motion": "stretches B–B antisymmetrically"}, {"frequency_cm-1": 782, "symmetry": "E (⊥ c)", "relative_intensity": 0, "raman_active": true, "kinetic_energy": "B 54%, H 46%", "motion": "stretches B–B antisymmetrically"}, {"frequency_cm-1": 787, "symmetry": "E (⊥ c)", "relative_intensity": 0, "raman_active": true, "kinetic_energy": "H 54%, B 46%"}, {"frequency_cm-1": 794, "symmetry": "E (⊥ c)", "relative_intensity": 0, "raman_active": true, "kinetic_energy": "H 59%, B 41%", "motion": "bends B₁₂H₁₂ groups"}, {"frequency_cm-1": 800, "symmetry": "A2", "relative_intensity": null, "raman_active": false, "kinetic_energy": "B 60%, H 40%", "motion": "stretches B–B antisymmetrically"}, {"frequency_cm-1": 802, "symmetry": "A1 (∥ c)", "relative_intensity": 0, "raman_active": true, "kinetic_energy": "B 60%, H 40%", "motion": "stretches B–B"}, {"frequency_cm-1": 809, "symmetry": "E (⊥ c)", "relative_intensity": 0, "raman_active": true, "kinetic_energy": "H 51%, B 49%"}, {"frequency_cm-1": 813, "symmetry": "E (⊥ c)", "relative_intensity": 1, "raman_active": true, "kinetic_energy": "H 52%, B 48%"}, {"frequency_cm-1": 819, "symmetry": "A2", "relative_intensity": null, "raman_active": false, "kinetic_energy": "B 63%, H 37%", "motion": "stretches B–B antisymmetrically"}, {"frequency_cm-1": 819, "symmetry": "A1 (∥ c)", "relative_intensity": 0, "raman_active": true, "kinetic_energy": "B 66%, H 34%", "motion": "stretches B–B antisymmetrically"}, {"frequency_cm-1": 876, "symmetry": "A2", "relative_intensity": null, "raman_active": false, "kinetic_energy": "B 62%, H 38%", "motion": "stretches B–B antisymmetrically"}, {"frequency_cm-1": 878, "symmetry": "A1 (∥ c)", "relative_intensity": 0, "raman_active": true, "kinetic_energy": "B 60%, H 40%", "motion": "stretches B–B antisymmetrically"}, {"frequency_cm-1": 884, "symmetry": "E (⊥ c)", "relative_intensity": 0, "raman_active": true, "kinetic_energy": "B 61%, H 39%", "motion": "stretches B–B antisymmetrically"}, {"frequency_cm-1": 887, "symmetry": "E (⊥ c)", "relative_intensity": 0, "raman_active": true, "kinetic_energy": "B 57%, H 43%", "motion": "stretches B–B antisymmetrically"}, {"frequency_cm-1": 912, "symmetry": "A1 (∥ c)", "relative_intensity": 0, "raman_active": true, "kinetic_energy": "H 62%, B 38%", "motion": "bends B₁₂H₁₂ groups"}, {"frequency_cm-1": 915, "symmetry": "A2", "relative_intensity": null, "raman_active": false, "kinetic_energy": "H 66%, B 34%", "motion": "bends B₁₂H₁₂ groups"}, {"frequency_cm-1": 937, "symmetry": "E (⊥ c)", "relative_intensity": 0, "raman_active": true, "kinetic_energy": "H 78%, B 22%", "motion": "bends B₁₂H₁₂ groups"}, {"frequency_cm-1": 938, "symmetry": "A2", "relative_intensity": null, "raman_active": false, "kinetic_energy": "H 81%, B 19%", "motion": "bends B₁₂H₁₂ groups"}, {"frequency_cm-1": 939, "symmetry": "E (⊥ c)", "relative_intensity": 0, "raman_active": true, "kinetic_energy": "H 78%, B 22%", "motion": "bends B₁₂H₁₂ groups"}, {"frequency_cm-1": 941, "symmetry": "A1 (∥ c)", "relative_intensity": 0, "raman_active": true, "kinetic_energy": "H 71%, B 29%", "motion": "bends B₁₂H₁₂ groups"}, {"frequency_cm-1": 955, "symmetry": "A2", "relative_intensity": null, "raman_active": false, "kinetic_energy": "H 65%, B 35%", "motion": "bends B₁₂H₁₂ groups"}, {"frequency_cm-1": 956, "symmetry": "E (⊥ c)", "relative_intensity": 0, "raman_active": true, "kinetic_energy": "B 53%, H 47%"}, {"frequency_cm-1": 959, "symmetry": "E (⊥ c)", "relative_intensity": 0, "raman_active": true, "kinetic_energy": "H 56%, B 44%", "motion": "bends B₁₂H₁₂ groups"}, {"frequency_cm-1": 959, "symmetry": "A1 (∥ c)", "relative_intensity": 0, "raman_active": true, "kinetic_energy": "H 76%, B 24%", "motion": "bends B₁₂H₁₂ groups"}, {"frequency_cm-1": 963, "symmetry": "E (⊥ c)", "relative_intensity": 0, "raman_active": true, "kinetic_energy": "B 58%, H 42%", "motion": "stretches B–B"}, {"frequency_cm-1": 965, "symmetry": "E (⊥ c)", "relative_intensity": 0, "raman_active": true, "kinetic_energy": "B 55%, H 45%", "motion": "stretches B–B"}, {"frequency_cm-1": 972, "symmetry": "A2", "relative_intensity": null, "raman_active": false, "kinetic_energy": "H 71%, B 29%", "motion": "bends B₁₂H₁₂ groups"}, {"frequency_cm-1": 973, "symmetry": "A1 (∥ c)", "relative_intensity": 0, "raman_active": true, "kinetic_energy": "H 72%, B 28%", "motion": "bends B₁₂H₁₂ groups"}, {"frequency_cm-1": 988, "symmetry": "E (⊥ c)", "relative_intensity": 0, "raman_active": true, "kinetic_energy": "H 68%, B 32%", "motion": "bends B₁₂H₁₂ groups"}, {"frequency_cm-1": 989, "symmetry": "E (⊥ c)", "relative_intensity": 0, "raman_active": true, "kinetic_energy": "H 68%, B 32%", "motion": "bends B₁₂H₁₂ groups"}, {"frequency_cm-1": 997, "symmetry": "A2", "relative_intensity": null, "raman_active": false, "kinetic_energy": "H 76%, B 24%", "motion": "bends B₁₂H₁₂ groups"}, {"frequency_cm-1": 998, "symmetry": "A1 (∥ c)", "relative_intensity": 1, "raman_active": true, "kinetic_energy": "H 74%, B 26%", "motion": "bends B₁₂H₁₂ groups"}, {"frequency_cm-1": 1003, "symmetry": "A1 (∥ c)", "relative_intensity": 0, "raman_active": true, "kinetic_energy": "H 66%, B 34%", "motion": "bends B₁₂H₁₂ groups"}, {"frequency_cm-1": 1007, "symmetry": "A2", "relative_intensity": null, "raman_active": false, "kinetic_energy": "H 67%, B 33%", "motion": "bends B₁₂H₁₂ groups"}, {"frequency_cm-1": 1015, "symmetry": "E (⊥ c)", "relative_intensity": 1, "raman_active": true, "kinetic_energy": "H 77%, B 23%", "motion": "bends B₁₂H₁₂ groups"}, {"frequency_cm-1": 1018, "symmetry": "E (⊥ c)", "relative_intensity": 0, "raman_active": true, "kinetic_energy": "H 78%, B 22%", "motion": "bends B₁₂H₁₂ groups"}, {"frequency_cm-1": 1034, "symmetry": "E (⊥ c)", "relative_intensity": 0, "raman_active": true, "kinetic_energy": "H 83%, B 17%", "motion": "bends B₁₂H₁₂ groups"}, {"frequency_cm-1": 1036, "symmetry": "E (⊥ c)", "relative_intensity": 0, "raman_active": true, "kinetic_energy": "H 84%, B 16%", "motion": "bends B₁₂H₁₂ groups"}, {"frequency_cm-1": 1092, "symmetry": "E (⊥ c)", "relative_intensity": 11, "raman_active": true, "kinetic_energy": "H 60%, B 40%", "motion": "bends B₁₂H₁₂ groups"}, {"frequency_cm-1": 1095, "symmetry": "E (⊥ c)", "relative_intensity": 0, "raman_active": true, "kinetic_energy": "H 61%, B 39%", "motion": "bends B₁₂H₁₂ groups"}, {"frequency_cm-1": 1110, "symmetry": "A1 (∥ c)", "relative_intensity": 6, "raman_active": true, "kinetic_energy": "H 63%, B 37%", "motion": "bends B₁₂H₁₂ groups"}, {"frequency_cm-1": 1115, "symmetry": "A2", "relative_intensity": null, "raman_active": false, "kinetic_energy": "H 63%, B 37%", "motion": "bends B₁₂H₁₂ groups"}, {"frequency_cm-1": 2545, "symmetry": "E (⊥ c)", "relative_intensity": 0, "raman_active": true, "kinetic_energy": "H 91%", "motion": "stretches B–H"}, {"frequency_cm-1": 2546, "symmetry": "E (⊥ c)", "relative_intensity": 0, "raman_active": true, "kinetic_energy": "H 91%", "motion": "stretches B–H"}, {"frequency_cm-1": 2550, "symmetry": "A1 (∥ c)", "relative_intensity": 74, "raman_active": true, "kinetic_energy": "H 91%", "motion": "stretches B–H"}, {"frequency_cm-1": 2556, "symmetry": "E (⊥ c)", "relative_intensity": 0, "raman_active": true, "kinetic_energy": "H 91%", "motion": "stretches B–H"}, {"frequency_cm-1": 2558, "symmetry": "E (⊥ c)", "relative_intensity": 100, "raman_active": true, "kinetic_energy": "H 91%", "motion": "stretches B–H"}, {"frequency_cm-1": 2560, "symmetry": "A2", "relative_intensity": null, "raman_active": false, "kinetic_energy": "H 91%", "motion": "stretches B–H"}, {"frequency_cm-1": 2565, "symmetry": "A1 (∥ c)", "relative_intensity": 21, "raman_active": true, "kinetic_energy": "H 91%", "motion": "stretches B–H"}, {"frequency_cm-1": 2571, "symmetry": "A2", "relative_intensity": null, "raman_active": false, "kinetic_energy": "H 91%", "motion": "stretches B–H"}, {"frequency_cm-1": 2578, "symmetry": "E (⊥ c)", "relative_intensity": 4, "raman_active": true, "kinetic_energy": "H 91%", "motion": "stretches B–H"}, {"frequency_cm-1": 2578, "symmetry": "E (⊥ c)", "relative_intensity": 33, "raman_active": true, "kinetic_energy": "H 91%", "motion": "stretches B–H"}, {"frequency_cm-1": 2586, "symmetry": "A1 (∥ c)", "relative_intensity": 1, "raman_active": true, "kinetic_energy": "H 91%", "motion": "stretches B–H"}, {"frequency_cm-1": 2587, "symmetry": "A2", "relative_intensity": null, "raman_active": false, "kinetic_energy": "H 91%", "motion": "stretches B–H"}, {"frequency_cm-1": 2597, "symmetry": "E (⊥ c)", "relative_intensity": 41, "raman_active": true, "kinetic_energy": "H 91%", "motion": "stretches B–H"}, {"frequency_cm-1": 2597, "symmetry": "E (⊥ c)", "relative_intensity": 0, "raman_active": true, "kinetic_energy": "H 91%", "motion": "stretches B–H"}, {"frequency_cm-1": 2609, "symmetry": "A1 (∥ c)", "relative_intensity": 4, "raman_active": true, "kinetic_energy": "H 91%", "motion": "stretches B–H"}, {"frequency_cm-1": 2611, "symmetry": "A2", "relative_intensity": null, "raman_active": false, "kinetic_energy": "H 91%", "motion": "stretches B–H"}]}, "ground_state": {"method": "r²SCAN", "program": "dft", "energy_above_hull_meV_per_atom": 0, "magnetic_order": "none"}, "notes_on_the_results": {"notes": ["The Born charges, as means over directions and each element's atoms, are 2.60 for Sr, 0.04 for B and −0.26 for H. A line's dipole needn't follow from the mean Born charges, since their principal values run from −0.19 to 0.41 for B and from −0.61 to −0.09 for H."]}, "run_times": {"this_property": ["r²SCAN DFPT Γ-point phonons, permittivity and Born charges with their ground state (50 atoms, 32 k-points, further k-points of its own for the field's response): 1.8 min on 16 vCPUs (AMD EPYC)."]}}